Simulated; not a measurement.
{"film": "Co", "face": "Co(0001)", "precursor": "Co(CH2CHCH2)(CO)3", "co_reactants": ["O2", "NH3"], "about": "A calculated cycle of thermal atomic layer deposition (ALD), in growth on one face of the film itself, so it says nothing of nucleation on another material. Its values are calculated, and use a measurement only where they say so. The precursor and the process may never have been tried, and volatility wasn't calculated. * marks an adsorbed species, (g) a gas and (s) a solid. Formulas show which atoms are joined, and no multiple bonds.", "caveat": "In rev-vdW-DF2's tests of this slab with Cl, CO and an adatom, a finer k-mesh than the energies' moved an energy of adsorption by up to 0.02 eV (1.2%), a wider cell (where the site was the same) by 0.01 eV (0.7%), and more held layers by 0.02 eV (0.9%), where the percentages are of those energies' mean size. r²SCAN+rVV10 makes the clean slab a stronger magnet than rev-vdW-DF2 does (1.80 μB an atom against 1.67), and can stand apart on it: counted from CH₄ and H₂, it puts a C atom 0.67 eV higher, against at most 0.13 on the pure metals without spin.", "series": ["Thermal ALD on Co(0001) with O2 and then NH3, in which the metal's precursor changes", "Thermal ALD on Co(0001) from Co(CH2CHCH2)(CO)3, in which the co-reactant changes", "Thermal ALD from Co(CH2CHCH2)(CO)3 and O2 and then NH3, in which the film or its face changes"], "conditions": "Co(CH2CHCH2)(CO)3 at 10 Pa for 2 s, then O2 at 100 Pa for 10 s, then NH3 at 100 Pa for 10 s, each followed by 5 s in vacuum.", "method": {"slab": "The slab was cut from the crystal at rev-vdW-DF2's lattice (a = 2.478, c = 4.003 Å), and is 6.0 Å thick, with its lowest 50% of atoms held. It's a magnet in rev-vdW-DF2, with up to 1.7 μB on an atom, and the learned potentials that proposed its structures take no spin.", "dft": "Plane-wave PAW DFT in our DFT code. Each adsorbed fragment and each step was calculated alone on a slab about 11 to 14 Å wide. Learned potentials proposed poses and paths, and rev-vdW-DF2 gave the structures and the adsorbates' harmonic vibrations. r²SCAN+rVV10, optB88-vdW and RPBE are single points on those. optB88-vdW is close kin to rev-vdW-DF2, so their agreement shows little. RPBE has no dispersion, and can leave a molecule unbound on those structures, which acts as a false barrier to its landing, so its kinetics means little for bulky precursors.", "network": "The steps were listed by rule: the loss of each ligand, the scissions of small fragments, chosen transfers of H and of ligands, and the ways to volatile products. A step outside that list may be faster. A metal complex or silane that any of our cycles doses is taken only in the pose in which it lands, even where a step makes it on the face. Some have a form that is lower by 0.2 to about 2 eV, so such a step can be far too slow. A larger ligand breaks down only by the one or two routes that a rough search with the learned potential PET-MAD found easiest, and takes H in one order. That choice matters: for one Ru precursor, adding other cycles' carbon fragments cut the growth 7 to 600 times, and the precursor's own deposition thousands of times.", "rates": "Harmonic transition-state theory, on the adsorbates' own modes less a saddle's lowest, with those under 50 cm⁻¹ raised to that, and ideal gases with their full entropy. There's no tunnelling, and equivalent paths count once. Diffusion and a molecule's landing in its adsorbed state are assumed to have no barrier. An atom joins or leaves a solid, with no barrier, as a bare adatom. On a flat face a lone one usually lies well above the solid, so the last ligand may leave more easily at a real step or island. A metal atom can also do so with one of the face's O, as at a kink, and in a further run with one halogen. Either can give etching, which may or may not be real. Where DFT's layers of a compound film's own elements, or of Al or Zn, gather into islands, atoms also pass straight between those and the solids, which can speed etching as well as growth, though a step's values are a lone adatom's. Other atoms first have to leave theirs.", "simulation": "Our own mean-field rate equations, with 15 sites a nm² and nothing fitted to measurements, ran from the clean face for up to 100 cycles. Residues can go on building up for thousands, so even a growth that isn't marked as still changing may later fall, or stop. By-products never return, one with a metal, Si or B but no C or H leaves no faster than its vapour pressure in that functional allows (where it isn't also a reactant, and the calculated solids and 100 Pa of O2 can make it up; RPBE's is often many powers of ten above the others', and can give false etching), and the face keeps its structure. In a cycle, residues stay on top and block the face, and a solid that their chemical potentials favour is only noted. The precursor was also run by itself, on the steps that all its cycles on this face share, and once more with its metal's carbides, nitrides, oxides and phosphides free to grow and one atomic layer of the film within reach. Any carbon of its own can also become graphite, with no barrier, in a third such run, and in no other. In those three its own O, and its N except on a nitride, are crowded as its other fragments are. No other solid has a surface of its own, so the model can miss the growth of an oxide that ends a real window. The cycles ended sooner only where they repeated exactly, or were very slow to integrate. Any others are marked as still changing if their deposit varied by over 5% plus 0.005 atoms a nm² in the last 30, unless they swing. A swing's mean can depend on the time steps. Bare foreign adatoms that are under 1e-20 a site name no solid, unless the face also holds islands of them, or bare carbon chains.", "crowding": "A fragment's binding weakens as in DFT's layers of it, or of one with the same two or more atoms other than H, and steeply beyond the densest, which a small cell can make too sharp for a large ligand. Any other, and NH3, is raised by the layer's spreading pressure times its van der Waals footprint, and if it's volatile by at most its binding. Any attraction in DFT's layers is left out, unless single atoms gather into islands. A gas with a calculated vapour pressure counts as volatile above 1e-4 Pa, a sharp switch that can itself start or stop the growth. Only this cycle's own layers lend their curves, so another cycle on this face may crowd the same fragment differently. A molecule that may lie on top of the layer takes almost no room, so one that evaporates slowly can pile up past a layer. A metal complex's saddle is raised as its reactants are, and any other by the mean of its two sides. There are no hydrogen bonds between unlike species, so NH3 and H2O are hindered too much. In 5678 of our rev-vdW-DF2 calculations of a fragment or a saddle in a layer of another, made after this rule was chosen, the mean rise was 0.52 eV, and 0.80 eV by this rule, whose mean error was 0.50 eV (77% of the rises' mean size). 40% of those layers were of O, CO, Cl or F, and 75% on pure metals. A full layer can jam, since a step's products need their whole size in it, which can give a false lack of growth. Growth can be very sensitive to those sizes: making one residue 7% smaller cut one cycle's a hundredfold, and giving fragments that differ only in H their own sizes, in place of one, moved some onsets by over 200 K, in several functionals alike. The model also assumes that H crowds only H, that bare metal atoms crowd only each other, that a co-reactant's own O, N, halogen, Si, B, Al or Zn species crowd only each other (but for O beside a halide or oxide precursor), and that all the rest crowd each other. In DFT's layers those groups do crowd each other. The assumption stands in for a real layer's defects and for reactions on top of it, so the groups' amounts can add up to more than a real face holds. One further run has a single group. Where a layer was calculated in two cells, and its lone fragment binds more strongly in the wider one than in the narrower, that gain is left out, as is any smaller repulsion."}, "checks_against_measurements": ["This model missed our pass mark against published processes (70% of each outcome right, and temperatures within 50 K, better than guessing their median and 75% in order). So did an earlier version, whose cases guided its changes. It ran at its own doses, on flat faces, and is fitted to no case, but wasn't built blind to any. Growth counted, self-limited or not, at any temperature that the paper tried, unless one foreign solid stayed favoured. The figures are rev-vdW-DF2's. Its new cases are too few for a pass. Of 6 processes that grew the metal, it grew it in 3, but all of those are just old cases with one more dose. In 6 that grew an oxide or a nitride, it grew no metal, but nothing else either. For 7 precursors, its temperatures of decomposition were a mean 219 K from the published ones (42% of the absolute temperature; +162 K with its sign), or 120 K (23%; +40 K) if their carbon can become graphite, against 85 K for guessing their median. Many of the published ones are only upper bounds, and one is disputed. On the old cases, which are no test of the changes, it grew the metal in 19 of the 24 that did (RPBE in 4, and rev-vdW-DF2 in 2 if every adsorbate crowds every other), and wrongly in 3 of the 11 that didn't. It was off by 78 K (16%; +58 K) in 18 lowest reported temperatures of growth, against 47 K for guessing, and by 267 K (50%; +255 K) in 8 of decomposition, or 126 K (24%; +37 K) with graphite, against 86 K. Temperatures outside 50 to 650 °C count as those ends, and without graphite 9 of the 15 precursors didn't decompose below 650 °C. Most of the processes that grew the metal burn the ligands of Ru, Rh or Ir, and none confirms the model's growth from a chloride, or of a silicide or an aluminide.", "The model also missed our pass mark on published processes for Co, Cu, Ni, Pt, W and four nitrides, with no silicide or aluminide among them. They were listed beforehand, but the model was then changed after runs on closely related cycles, and a few weren't calculated. In rev-vdW-DF2 it grew the metal in 13 of 15 that did (7 if every adsorbate crowds every other, and 4 in RPBE), though two of those were only a Cu precursor's own decomposition. The count stayed at 13 until more of nitrogen's steps were added, which made it 14, but that came after these results had been seen, so the gain is no test. It grew the metal in just 2 of 12 more that had been set aside as poorer tests. It grew a conducting nitride in 2 of 10 that did, and only from 450 °C. Of 28 that gave an oxide, another nitride or nothing, it wrongly grew the conductor in 11 (4 with that crowding), and nothing in 14. With O₂ or O₃ as the only co-reactant, all 12 processes of Co, Cu, Ni and W really gave oxides, but it gave the metal in 7. It was off by a mean 122 K (23% of the absolute temperature; +89 K with its sign) in 11 lowest reported temperatures of growth, most of all on the nitrides, against 79 K for guessing their median. In 11 temperatures of decomposition, many only bounds and none on Cu or Ni, it was off by 264 K (51%; +264 K), or 135 K (26%; +84 K) with graphite, against 66 K. Those figures count as 650 °C the 2 that didn't grow below that, and the 7 that didn't decompose (1 with graphite).", "Against the tabulated enthalpies of 26 whole reactions of 12 precursors (halides, carbonyls and RuO₄), for each molecule of precursor, the mean absolute error was 1.57 eV (47% of the mean size) in rev-vdW-DF2, 1.59 (47%) in r²SCAN+rVV10, 1.94 (57%) in optB88-vdW and 1.76 (52%) in RPBE. Every one was too far uphill in every method, so the methods' spread doesn't show this error. VASP repeated three of them in all but RPBE, and was a further 0.05 to 0.36 eV uphill (2% to 13% of the error). In rev-vdW-DF2, 93 differences between them of over 0.3 eV (5.1 on average) were 15% off, and 95% had the right sign. So rev-vdW-DF2 missed our pass mark (0.5 eV and 15%). For 3 that burn two precursors' ligands, the mean absolute error was 5.53 eV (8.9% of the mean size) in rev-vdW-DF2, 4.46 (7.1%) in r²SCAN+rVV10, 5.67 (9.1%) in optB88-vdW and 4.88 (7.8%) in RPBE. So rev-vdW-DF2 missed our pass mark (the same).", "Against 15 barriers of small molecules on Ru, Rh, Ir and NiAl, derived from measurements (three are those of functionals that match molecular beams, one of them RPBE), the mean absolute error was 0.41 eV (46% of the mean size) in rev-vdW-DF2, 0.50 (55%) in r²SCAN+rVV10, 0.35 (39%) in optB88-vdW and 0.16 (18%) in RPBE. On average rev-vdW-DF2 put the 7 from the gas 0.56 eV (77%) too low, the 5 splittings on the surface 0.29 eV (31%) too low and the 3 recombinations 0.28 eV (22%) too high. In rev-vdW-DF2, 29 differences between them of over 0.2 eV (0.87 on average) were 58% off, and 86% had the right sign. So rev-vdW-DF2 missed our pass mark (0.2 eV and 25%, with differences under 50% off and 85% right in sign). RPBE met it. Trends between faces are barely tested. No measured case had a halogen, a precursor or a large ligand, or was on Mo or a silicide.", "Against 9 binding energies of H, O and small molecules on Ru, Rh and Ir, derived from measurements, the mean absolute error was 0.33 eV (29% of the mean size) in rev-vdW-DF2, 0.49 (43%) in r²SCAN+rVV10, 0.33 (29%) in optB88-vdW and 0.29 (25%) in RPBE. In rev-vdW-DF2, all of them were too strong. RPBE's error is mostly that of NH₃ and two alkanes, which it binds too weakly or not at all. In rev-vdW-DF2, 7 differences between them of over 0.2 eV (0.61 on average) were 25% off, and 100% had the right sign. So rev-vdW-DF2 missed our pass mark (0.2 eV and 25%, with differences under 50% off and 85% right in sign). Trends between faces are barely tested. No measured case had a halogen, a precursor or a large ligand, or was on Mo or a compound."], "this_network": {"fragments": 82, "steps": {"with a saddle": 152, "with no saddle on their lowest proposed path": 3, "with an estimated top": 2}, "layers": 17}, "how_steps_are_given": "Each functional's list is the reaction energy and the barrier (electronic, in eV), and log10 of the rate constant per second at 200, 300 and 400 °C. All are for the bare face, and count from reactants that lie apart, so crowding changes them. A rate is the constant times each reactant's coverage, and a landing's is for one site at its dose's pressure. The bonds and the prefactor are rev-vdW-DF2's, and the prefactor goes with the electronic barrier at 300 °C. The lists of fastest steps rank only scissions, chosen transfers and desorption, and not additions or most other reverse steps, which may be faster.", "cycle": {"simulation": "rev-vdW-DF2's at 250 °C", "outcome": "self-limited growth", "its last cycle's balance for each Co atom, to two figures, without traces but with side reactions, which an endless supply of gas can make huge": "Co(CH2CHCH2)(CO)3(g) + 3.3 O2(g) → Co(s) + 0.17 CH2CCH2(g) + 4.1 CO2(g) + 1.4 CO(g) + 2.1 H2(g)", "route": "One closed route along that cycle's net flows, for one unit of Co. Others run beside it, so its net reaction needn't be the balance. On balance this route takes up no NH3.", "net": {"reaction": "Co(CH2CHCH2)(CO)3(g) + 9/2 O2(g) → Co(s) + 6 CO2(g) + 5/2 H2(g)", "electronic energy, and free energy at 200, 300 and 400 °C with each gas at 1 bar, in eV": {"rev-vdW-DF2": [-18.98, -20.62, -20.9, -21.19], "r²SCAN+rVV10": [-18.83, -20.48, -20.76, -21.05], "optB88-vdW": [-18.97, -20.61, -20.9, -21.18], "RPBE": [-18.76, -20.4, -20.68, -20.97]}, "agreement": "The functionals agree on the sign at 300 °C, where they differ by up to 0.22 eV, or 1% of its mean size.", "by_other_methods": {"about": "Enthalpy at 298 K, partly from measurement. The gases and the solid's free atoms are in each method, in Gaussians, with rev-vdW-DF2's vibrations. The atoms condense by their elements' measured enthalpies of sublimation (CRC Handbook, 2000), and a compound forms from its elements in rev-vdW-DF2. It has no spin–orbit coupling, whose lowering of a heavy atom would put deposition further downhill. No rate or simulation uses it. Against the tabulated enthalpies of 12 reductions of gaseous halides and oxides by H₂, the mean absolute error was 0.46 eV (20% of the mean size) in ωB97M-V, 0.55 (23%) in ωB97M(2) and 0.35 (15%) in CCSD(T). So ωB97M-V missed our pass mark (0.5 eV and 15%). On the 26 reactions by which the slabs' methods were checked, the mean absolute error was 0.72 eV (21% of the mean size) in ωB97M-V, 0.85 (25%) in ωB97M(2) and 0.32 (9.4%) in CCSD(T). On the 3 that burn ligands, the mean absolute error was 1.68 eV (2.7% of the mean size) in ωB97M-V, 1.68 (2.7%) in ωB97M(2) and 0.32 (2.1%) in CCSD(T) (on the 1 that gave a value). No scored case had Rh or Ir. The double hybrid ωB97M(2) can break down on Ni and Co complexes: it gives 4.0 eV for Ni(CO)4 → Ni + 4 CO, over twice CCSD(T)'s 1.9. No scored case had Co.", "enthalpy_at_25_°C_eV": {"ωB97M-V": -21.15, "ωB97M(2)": -17.59}}}, "doses": [{"dose": "Co(CH2CHCH2)(CO)3", "sum": "Co(CH2CHCH2)(CO)3(g) + 3 O* → Co(s) + 3 CO2(g) + 5/2 H2(g) + 3 C*", "steps": [{"step": "Co(CH2CHCH2)(CO)3(g) → Co(CH2CHCH2)(CO)3*", "rev-vdW-DF2": [-2.64, 0.0, 3.8, 3.7, 3.7], "r²SCAN+rVV10": [-2.75, 0.0, 3.8, 3.7, 3.7], "optB88-vdW": [-2.46, 0.0, 3.8, 3.7, 3.7], "RPBE": [-0.22, 0.0, 0.7, 0.2, -0.1]}, {"step": "Co(CH2CHCH2)(CO)3* → Co(CH2CHCH2)(CO)2* + CO*", "rev-vdW-DF2": [-0.52, 10.9, 11.2, 11.4], "r²SCAN+rVV10": [-0.36, 0.26, 9.8, 10.3, 10.6], "optB88-vdW": [-0.48, 0.13, 11.1, 11.4, 11.6], "RPBE": [-0.55, 0.13, 11.1, 11.3, 11.5], "bonds_at_the_saddle": "Co–O 2.21 Å", "log10_prefactor": 12.5}, {"step": "Co(CH2CHCH2)(CO)2* → Co(CH2CHCH2)(CO)* + CO*", "rev-vdW-DF2": [0.0, 0.27, 10.7, 11.2, 11.6], "r²SCAN+rVV10": [0.0, 13.0, 13.1, 13.1], "optB88-vdW": [0.01, 0.27, 10.7, 11.2, 11.5], "RPBE": [-0.12, 0.27, 10.7, 11.2, 11.5], "bonds_at_the_saddle": "Co–O 2.43 Å", "log10_prefactor": 13.6}, {"step": "Co(CH2CHCH2)(CO)* → Co(CH2CHCH2)* + CO*", "rev-vdW-DF2": [0.12, 0.13, 11.1, 11.4, 11.6], "r²SCAN+rVV10": [0.24, 0.26, 9.7, 10.2, 10.6], "optB88-vdW": [0.09, 0.1, 11.5, 11.6, 11.8], "RPBE": [0.06, 0.12, 11.2, 11.5, 11.6], "bonds_at_the_saddle": "Co–C 2.34 Å", "log10_prefactor": 12.5}, {"step": "Co(CH2CHCH2)* + O* → CoO(CH2CHCH2)*", "rev-vdW-DF2": [-0.21, 0.17, 10.7, 11.0, 11.3], "r²SCAN+rVV10": [-0.39, 0.1, 11.5, 11.7, 11.8], "optB88-vdW": [-0.19, 0.17, 10.7, 11.0, 11.3], "RPBE": [-0.19, 0.24, 10.0, 10.4, 10.7], "bonds_at_the_saddle": "Co–O 2.60 Å", "log10_prefactor": 12.5}, {"step": "CoO(CH2CHCH2)* → CoO* + CH2CHCH2*", "rev-vdW-DF2": [0.27, 0.76, 5.5, 6.8, 7.7], "r²SCAN+rVV10": [-0.01, 0.93, 3.6, 5.3, 6.4], "optB88-vdW": [0.33, 0.79, 5.2, 6.5, 7.5], "RPBE": [0.41, 0.97, 3.3, 5.0, 6.2], "bonds_at_the_saddle": "Co–C 2.92 Å", "log10_prefactor": 13.5}, {"step": "CH2CHCH2* → CH2CHCH* + H*", "rev-vdW-DF2": [0.0, 0.5, 9.0, 9.7, 10.2], "r²SCAN+rVV10": [0.09, 0.7, 6.8, 7.9, 8.7], "optB88-vdW": [0.04, 0.55, 8.4, 9.2, 9.8], "RPBE": [0.08, 0.61, 7.8, 8.7, 9.4], "bonds_at_the_saddle": "C–H 1.69 Å", "log10_prefactor": 14.1}, {"step": "CH2CHCH* → CHCHCH* + H*", "rev-vdW-DF2": [-0.1, 0.41, 10.0, 10.6, 11.0], "r²SCAN+rVV10": [0.04, 0.61, 7.8, 8.8, 9.5], "optB88-vdW": [-0.07, 0.44, 9.6, 10.3, 10.7], "RPBE": [0.01, 0.51, 8.9, 9.7, 10.3], "bonds_at_the_saddle": "C–H 1.65 Å", "log10_prefactor": 14.2}, {"step": "CHCHCH* → C2H2* + CH*", "note": "Its top is the highest of several saddles.", "rev-vdW-DF2": [-0.31, 0.64, 6.6, 7.7, 8.5], "r²SCAN+rVV10": [-0.07, 0.91, 3.7, 5.4, 6.5], "optB88-vdW": [-0.28, 0.7, 5.9, 7.2, 8.1], "RPBE": [-0.24, 0.73, 5.6, 6.9, 7.9], "bonds_at_the_saddle": "C–C 1.97 Å", "log10_prefactor": 13.3}, {"step": "C2H2* → 2 CH*", "rev-vdW-DF2": [0.46, 1.21, 0.8, 3.0, 4.5], "r²SCAN+rVV10": [1.15, 1.6, -3.4, -0.5, 1.6], "optB88-vdW": [0.42, 1.21, 0.8, 3.0, 4.5], "RPBE": [0.56, 1.28, 0.0, 2.4, 4.0], "bonds_at_the_saddle": "C–C 1.89 Å", "log10_prefactor": 13.6}, {"step": "CoO* → Co(s) + O*, as at a kink, with no saddle by assumption", "reaction_energy_eV": {"rev-vdW-DF2": -1.29, "r²SCAN+rVV10": -0.96, "optB88-vdW": -1.24, "RPBE": -1.21}}, {"step": "CO* + O* → CO2*", "times": "3", "rev-vdW-DF2": [1.2, 1.43, -2.2, 0.5, 2.4], "r²SCAN+rVV10": [1.07, 1.16, 0.7, 2.8, 4.4], "optB88-vdW": [1.15, 1.41, -2.0, 0.6, 2.5], "RPBE": [0.49, 1.3, -0.8, 1.6, 3.3], "bonds_at_the_saddle": "O–C 1.59 Å", "log10_prefactor": 13.0}, {"step": "CO2* → CO2(g)", "times": "3", "rev-vdW-DF2": [12.5, 12.6, 12.7], "r²SCAN+rVV10": [0.23, 0.23, 11.7, 12.0, 12.1], "optB88-vdW": [0.21, 0.21, 11.9, 12.1, 12.3], "RPBE": [-0.07, 0.0, 13.0, 13.1, 13.1], "log10_prefactor": 14.0}, {"step": "CH* → C* + H*", "times": "3", "rev-vdW-DF2": [0.28, 1.03, 3.3, 5.1, 6.3], "r²SCAN+rVV10": [0.4, 1.22, 1.3, 3.4, 4.9], "optB88-vdW": [0.33, 1.09, 2.7, 4.5, 5.9], "RPBE": [0.44, 1.2, 1.6, 3.6, 5.1], "bonds_at_the_saddle": "C–H 1.66 Å", "log10_prefactor": 14.2}, {"step": "2 H* → H2*, with no saddle by assumption", "times": "5/2", "note": "Many starts of H2* fell apart as they relaxed on the learned potential PET-MAD, so the simulation lets it split and rejoin with no saddle, beside any path that has one. DFT didn't test that.", "reaction_energy_eV": {"rev-vdW-DF2": 0.81, "r²SCAN+rVV10": 0.94, "optB88-vdW": 0.78, "RPBE": 0.78}}, {"step": "H2* → H2(g)", "times": "5/2", "rev-vdW-DF2": [0.29, 0.29, 11.6, 12.0, 12.3], "r²SCAN+rVV10": [0.34, 0.34, 11.0, 11.6, 11.9], "optB88-vdW": [0.22, 0.22, 12.4, 12.7, 12.9], "RPBE": [0.02, 0.02, 13.0, 13.1, 13.1], "log10_prefactor": 14.6}]}, {"dose": "O2", "sum": "9/2 O2(g) + 3 C* → 3 CO2(g) + 3 O*", "steps": [{"step": "O2(g) → O2*", "times": "9/2", "rev-vdW-DF2": [-0.83, 0.0, 5.2, 5.1, 5.1], "r²SCAN+rVV10": [-0.85, 0.0, 5.2, 5.1, 5.1], "optB88-vdW": [-0.87, 0.0, 5.2, 5.1, 5.1], "RPBE": [-0.15, 0.0, 3.5, 3.3, 3.3]}, {"step": "O2* → 2 O*, with no saddle by assumption", "times": "9/2", "note": "Many starts of O2* fell apart as they relaxed on the learned potential PET-MAD, so the simulation lets it split and rejoin with no saddle, beside any path that has one. DFT didn't test that.", "reaction_energy_eV": {"rev-vdW-DF2": -4.69, "r²SCAN+rVV10": -4.82, "optB88-vdW": -4.71, "RPBE": -4.36}}, {"step": "C* + O* → CO*", "times": "3", "rev-vdW-DF2": [-0.54, 1.74, -5.0, -1.8, 0.5], "r²SCAN+rVV10": [-0.79, 1.6, -3.5, -0.6, 1.5], "optB88-vdW": [-0.55, 1.76, -5.2, -1.9, 0.4], "RPBE": [-0.97, 1.66, -4.1, -1.0, 1.1], "bonds_at_the_saddle": "C–O 1.80 Å", "log10_prefactor": 13.5}, {"step": "CO* + O* → CO2*", "times": "3", "values": "as above"}, {"step": "CO2* → CO2(g)", "times": "3", "values": "as above"}]}]}, "competing_reactions": {"fastest_steps_of_each_reactant_and_ligand": {"Co(CH2CHCH2)(CO)3*": [{"step": "Co(CH2CHCH2)(CO)3* → Co(CH2CCH2)(CO)3* + H*, with no saddle by assumption", "note": "Many starts of Co(CH2CHCH2)(CO)3* fell apart as they relaxed on the learned potential PET-MAD, so the simulation lets it split and rejoin with no saddle, beside any path that has one. DFT didn't test that.", "reaction_energy_eV": {"rev-vdW-DF2": -0.31, "r²SCAN+rVV10": -0.22, "optB88-vdW": -0.15, "RPBE": 0.38}}, {"step": "Co(CH2CHCH2)(CO)3* → Co(CO)3* + CH2CHCH2*", "rev-vdW-DF2": [-0.56, 0.27, 10.9, 11.4, 11.7], "r²SCAN+rVV10": [-0.93, 0.14, 12.3, 12.5, 12.6], "optB88-vdW": [-0.45, 0.27, 11.0, 11.4, 11.7], "RPBE": [-0.43, 0.2, 11.7, 12.0, 12.2], "bonds_at_the_saddle": "Co–C 2.49 Å", "log10_prefactor": 13.7}, {"step": "Co(CH2CHCH2)(CO)3* → Co(CH2CHCH2)(CO)2* + CO*", "values": "as above"}, {"step": "Co(CH2CHCH2)(CO)3* → Co(CH2CHCH2)(CO)3(g)", "rev-vdW-DF2": [2.64, 2.64, -9.7, -4.7, -1.2], "r²SCAN+rVV10": [2.75, 2.75, -10.8, -5.7, -2.0], "optB88-vdW": [2.46, 2.46, -7.7, -3.1, 0.1], "RPBE": [0.22, 0.22, 13.0, 13.1, 13.1], "log10_prefactor": 18.5}], "O2*": [{"step": "O2* → 2 O*", "note": "Its lowest proposed path had no saddle. Any further barrier is the height of a pose on that path over the lowest one.", "rev-vdW-DF2": [-4.69, 0.0, 13.0, 13.1, 13.1], "r²SCAN+rVV10": [-4.82, 0.0, 13.0, 13.1, 13.1], "optB88-vdW": [-4.71, 0.0, 13.0, 13.1, 13.1], "RPBE": [-4.36, 0.0, 13.0, 13.1, 13.1], "log10_prefactor": 13.1}, {"step": "O2* → O2(g)", "rev-vdW-DF2": [0.83, 0.83, 7.4, 8.8, 9.8], "r²SCAN+rVV10": [0.85, 0.85, 7.2, 8.7, 9.7], "optB88-vdW": [0.87, 0.87, 7.0, 8.5, 9.5], "RPBE": [0.15, 0.15, 13.0, 13.1, 13.1], "log10_prefactor": 16.1}], "NH3*": [{"step": "NH3* → NH3(g)", "rev-vdW-DF2": [0.91, 0.91, 6.7, 8.2, 9.2], "r²SCAN+rVV10": [0.98, 0.98, 6.0, 7.6, 8.7], "optB88-vdW": [0.9, 0.9, 6.8, 8.2, 9.2], "RPBE": [0.41, 0.41, 12.1, 12.6, 12.9], "log10_prefactor": 16.2}, {"step": "NH3* + O* → NH2* + OH*", "rev-vdW-DF2": [0.24, 0.91, 4.0, 5.5, 6.6], "r²SCAN+rVV10": [-0.07, 0.7, 6.2, 7.4, 8.2], "optB88-vdW": [0.25, 0.9, 4.1, 5.6, 6.7], "RPBE": [0.37, 0.96, 3.4, 5.1, 6.2], "bonds_at_the_saddle": "N–H 2.04 Å, H–O 1.00 Å", "log10_prefactor": 13.5}, {"step": "NH3* + N* → NH2* + NH*", "rev-vdW-DF2": [-0.14, 1.05, 2.8, 4.5, 5.6], "r²SCAN+rVV10": [-0.57, 0.86, 4.8, 6.1, 7.0], "optB88-vdW": [-0.14, 1.05, 2.8, 4.5, 5.6], "RPBE": [-0.08, 1.07, 2.6, 4.3, 5.5], "bonds_at_the_saddle": "N–H 1.17 Å, N–H 1.54 Å", "log10_prefactor": 13.7}, {"step": "NH3* → NH2* + H*", "rev-vdW-DF2": [-0.07, 1.14, 2.2, 4.0, 5.3], "r²SCAN+rVV10": [-0.19, 1.14, 2.2, 4.0, 5.3], "optB88-vdW": [-0.04, 1.2, 1.5, 3.5, 4.8], "RPBE": [0.12, 1.34, 0.1, 2.3, 3.8], "bonds_at_the_saddle": "N–H 1.46 Å", "log10_prefactor": 14.0}], "CH2CHCH2*": [{"step": "CH2CHCH2* → CH2CHCH* + H*", "values": "as above"}, {"step": "CH2CHCH2* + O* → CH2CHCH* + OH*", "rev-vdW-DF2": [0.31, 1.13, 2.2, 4.1, 5.4], "r²SCAN+rVV10": [0.22, 1.03, 3.2, 4.9, 6.1], "optB88-vdW": [0.33, 1.19, 1.5, 3.5, 4.9], "RPBE": [0.32, 1.15, 1.9, 3.9, 5.2], "bonds_at_the_saddle": "C–H 1.46 Å, H–O 1.25 Å", "log10_prefactor": 14.0}], "CO*": [{"step": "CO* → CO(g)", "rev-vdW-DF2": [1.79, 1.79, -2.8, 0.4, 2.6], "r²SCAN+rVV10": [1.69, 1.69, -1.8, 1.2, 3.3], "optB88-vdW": [1.71, 1.71, -2.0, 1.0, 3.2], "RPBE": [1.22, 1.22, 3.2, 5.3, 6.8], "log10_prefactor": 16.1}, {"step": "CO* → C* + O*", "rev-vdW-DF2": [0.54, 2.28, -11.9, -7.7, -4.8], "r²SCAN+rVV10": [0.79, 2.39, -13.0, -8.7, -5.6], "optB88-vdW": [0.55, 2.31, -12.1, -7.9, -5.0], "RPBE": [0.97, 2.62, -15.5, -10.7, -7.3], "bonds_at_the_saddle": "C–O 1.80 Å", "log10_prefactor": 12.4}]}, "the_precursor_alone": {"about": "One dose and purge of the precursor on the clean face at 400 °C, in rev-vdW-DF2's simulation.", "gases_given_off_less_taken_up_per_nm2": {"CO(g)": 33, "H2(g)": 15, "Co(CH2CHCH2)(CO)3(g)": -11, "CH2CCH2(g)": 6.3, "C2H2(g)": 0.0054}, "left_on_each_nm2": {"C*": 14}, "one_of_its_routes": "Co(CH2CHCH2)(CO)3(g) → Co(s) + CH2CCH2(g) + 3 CO(g) + 1/2 H2(g)", "steps": [{"step": "Co(CH2CHCH2)(CO)3(g) → Co(CH2CHCH2)(CO)3*", "values": "as above"}, {"step": "Co(CH2CHCH2)(CO)3* → Co(CH2CCH2)(CO)3* + H*, with no saddle by assumption", "values": "as above"}, {"step": "Co(CH2CCH2)(CO)3* → Co(CH2CCH2)(CO)2* + CO*", "rev-vdW-DF2": [-0.13, 0.15, 11.8, 12.1, 12.2], "r²SCAN+rVV10": [0.06, 0.27, 10.5, 11.0, 11.3], "optB88-vdW": [-0.14, 0.14, 11.9, 12.1, 12.3], "RPBE": [-0.45, 0.03, 13.0, 13.0, 13.1], "bonds_at_the_saddle": "Co–O 2.70 Å", "log10_prefactor": 13.3}, {"step": "Co(CH2CCH2)(CO)2* → Co(CH2CCH2)(CO)* + CO*", "rev-vdW-DF2": [-0.26, 0.07, 12.2, 12.4, 12.5], "r²SCAN+rVV10": [-0.28, 0.06, 12.4, 12.5, 12.6], "optB88-vdW": [-0.28, 0.02, 12.8, 12.8, 12.9], "RPBE": [-0.43, 0.0, 13.0, 13.1, 13.1], "bonds_at_the_saddle": "Co–O 2.44 Å", "log10_prefactor": 13.0}, {"step": "Co(CH2CCH2)(CO)* → Co(CH2CCH2)* + CO*", "rev-vdW-DF2": [0.33, 0.49, 8.0, 9.0, 9.6], "r²SCAN+rVV10": [0.0, 0.41, 8.9, 9.7, 10.2], "optB88-vdW": [0.33, 0.44, 8.6, 9.4, 10.0], "RPBE": [0.21, 0.33, 9.7, 10.3, 10.8], "bonds_at_the_saddle": "Co–C 2.96 Å", "log10_prefactor": 13.3}, {"step": "Co(CH2CCH2)* → Co* + CH2CCH2*", "rev-vdW-DF2": [0.24, 0.43, 8.1, 9.0, 9.6], "r²SCAN+rVV10": [0.58, 0.69, 5.4, 6.7, 7.7], "optB88-vdW": [0.18, 0.37, 8.8, 9.5, 10.0], "RPBE": [0.12, 0.34, 9.2, 9.8, 10.3], "bonds_at_the_saddle": "Co–C 2.80 Å", "log10_prefactor": 12.8}, {"step": "CH2CCH2* → CH2CCH2(g)", "rev-vdW-DF2": [1.8, 1.8, -1.7, 1.6, 3.9], "r²SCAN+rVV10": [1.82, 1.82, -1.9, 1.4, 3.8], "optB88-vdW": [1.66, 1.66, -0.2, 2.8, 4.9], "RPBE": [0.64, 0.64, 10.8, 11.9, 12.6], "log10_prefactor": 17.5}, {"step": "CO* → CO(g)", "times": "3", "values": "as above"}, {"step": "2 H* → H2*, with no saddle by assumption", "times": "1/2", "values": "as above"}, {"step": "H2* → H2(g)", "times": "1/2", "values": "as above"}, {"step": "Co* → Co(s)", "reaction_energy_eV": {"rev-vdW-DF2": -1.03, "r²SCAN+rVV10": -0.95, "optB88-vdW": -0.98, "RPBE": -0.94}}]}, "by_thermodynamics": {"about": "Each reactant's most favourable overall reaction by itself or with the film, whatever its rate, among the calculated solids and this network's gases, by rev-vdW-DF2's free energy at 300 °C.", "Co(CH2CHCH2)(CO)3": {"reaction": "Co(CH2CHCH2)(CO)3(g) → Co(s) + 13/4 C(s) + 3/2 CO2(g) + 5/4 CH4(g)", "electronic energy, and free energy at 200, 300 and 400 °C with each gas at 1 bar, in eV": {"rev-vdW-DF2": [-2.87, -3.62, -3.77, -3.91], "r²SCAN+rVV10": [-3.17, -3.92, -4.06, -4.2], "optB88-vdW": [-2.8, -3.55, -3.69, -3.83], "RPBE": [-2.43, -3.18, -3.33, -3.47]}, "agreement": "The functionals agree on the sign at 300 °C, where they differ by up to 0.73 eV, or 20% of its mean size."}, "O2": {"reaction": "3/2 Co(s) + O2(g) → 1/2 Co3O4(s)", "electronic energy, and free energy at 200, 300 and 400 °C with each gas at 1 bar, in eV": {"rev-vdW-DF2": [-4.09, -3.09, -2.89, -2.7], "r²SCAN+rVV10": [-5.02, -4.02, -3.82, -3.63], "optB88-vdW": [-4.46, -3.46, -3.26, -3.07], "RPBE": [-3.03, -2.03, -1.83, -1.63]}, "agreement": "The functionals agree on the sign at 300 °C, where they differ by up to 1.99 eV, or 67% of its mean size."}, "NH3": {"reaction": "NH3(g) → 3/2 H2(g) + 1/2 N2(g)", "electronic energy, and free energy at 200, 300 and 400 °C with each gas at 1 bar, in eV": {"rev-vdW-DF2": [0.84, -0.01, -0.12, -0.24], "r²SCAN+rVV10": [0.99, 0.14, 0.03, -0.09], "optB88-vdW": [0.77, -0.08, -0.19, -0.31], "RPBE": [0.8, -0.05, -0.28]}}}, "decomposition_in_the_gas": {"method": "Single points in Gaussian bases in our DFT code, on PBE0-D3(BJ) structures, for the single steps that a search with the learned potential OrbMol-v2 found likeliest. Saddles have transition-state theory's rates, and bonds that break without one a ceiling, from rejoining at every collision. The rates are for 10 Pa of the vapour in 100 Pa of N2, and are forward ones alone, so less is lost where the products rejoin. Surfaces, chains and routes of several steps aren't counted, and can be far faster. Against 5 measured rates of silanes' and aluminium alkyls' eliminations at high pressure, the rates were off by a mean factor of 18.1 in ωB97M-V, 19.8 in PBE0-D3(BJ) and 86.0 in r²SCAN-D4. As free-energy barriers, in ωB97M-V, 8 differences between them of over 0.2 eV (0.68 on average) were 29% off, and 100% had the right sign. So ωB97M-V missed our pass mark (tenfold, with differences under 50% off and 85% right in sign). No transition metal's rate was checked, nor the slowing at low pressure. These rates aren't in the simulation.", "Co(CH2CHCH2)(CO)3": {"fastest_at_400_°C": "Co(CH2CHCH2)(CO)3 → Co(CH2CHCH2)(CO)2 + CO", "log10 of a ceiling on the calculated channels' forward rate per second at 200, 300 and 400 °C": {"ωB97M-V": [5.6, 6.3, 6.6], "PBE0-D3(BJ)": [4.8, 5.8, 6.3], "r²SCAN-D4": [3.1, 4.9, 5.8], "ωB97M(2)": [0.8, 3.6, 5.1], "CCSD(T)": [4.6, 5.7, 6.3]}}, "O2": {"fastest_at_400_°C": "O2 → 2 O", "log10 of a ceiling on the calculated channels' forward rate per second at 200, 300 and 400 °C": {"ωB97M-V": [-48.3, -38.7, -32.0], "PBE0-D3(BJ)": [-49.1, -39.4, -32.5], "r²SCAN-D4": [-51.4, -41.2, -34.1], "ωB97M(2)": [-47.9, -38.4, -31.7], "CCSD(T)": [-45.8, -36.6, -30.2]}}, "NH3": {"fastest_at_400_°C": "NH3 → NH2 + H", "log10 of a ceiling on the calculated channels' forward rate per second at 200, 300 and 400 °C": {"ωB97M-V": [-38.2, -29.6, -23.6], "PBE0-D3(BJ)": [-36.8, -28.6, -22.7], "r²SCAN-D4": [-36.3, -28.1, -22.3], "ωB97M(2)": [-38.4, -29.8, -23.8], "CCSD(T)": [-37.9, -29.4, -23.5]}}}}, "simulated_growth": {"about": "Simulated every 25 °C. Growth is the metal's atoms a nm² in the last cycle, and counts from 0.15. It's unlimited, as in chemical vapour deposition, if it's over 30 or if a dose of the precursor by itself still deposits over a quarter as much after 200 to 1,900 s of it, on the shared steps, which lack any traps or routes that this cycle's add. That deposit may then still be changing, by tenfold or more. What one reactant deposits otherwise is named at about that share, and etching is a net loss of the metal. Such rates assume an endless supply of gas. Self-limited growth needn't be saturated, since the cycle may clear the residues that stop a reactant by itself. A window is where growth is self-limited, the metal's share of the deposit is within 9 at.% of the film's, the precursor doesn't go on depositing with its residues, and no foreign solid is named. One is named only if it's favoured at the end of every dose (in unlimited growth, of the precursor's), among the elements and the incomplete set of compounds, nearly all binary, that were calculated. The face also has to hold over one atom a nm² of each of its foreign elements, even if only in whole ligands, so a solid may be favoured within a window too. Of several, the one that gains most for each of its atoms is named, though another may be more stable. All four functionals put every checked deposition from a halide, a carbonyl or RuO4 too far uphill, by about half of its enthalpy's mean size, so a lack of growth, or etching, may be false even where they agree.", "doubt": "With no Hubbard U, rev-vdW-DF2 forms CoO from its elements with a static energy of -1.58 eV, 32% less in size than r²SCAN+rVV10's -2.33, so it may miss an oxide. The precursor's carbon has no sink in the model's main runs, so any that stays shuts the face, and limits the growth by assumption. A lack of deposition by the precursor alone, or a window's upper end, is therefore no sign that it's stable. In the other limit, if its carbon can also become graphite with no barrier, which may be too easy, the precursor alone first goes on depositing at 100 °C in rev-vdW-DF2. Only bare C atoms and chains become graphite, so any other fragments can jam the face, and delay that by over 100 K. CoO leaves as fast as its vapour pressure in the model allows at 650 °C in RPBE. That rate is an upper bound, and the pressure can be several powers of ten off, so any etching, onset or end of growth there is unsure. Near or below the simulated amounts of C*, DFT's layers rebuild the face or react, so their saturation is unsure, and a real face may go on reacting. Whether rev-vdW-DF2 has a window rests on which adsorbates are assumed to crowd each other.", "rev-vdW-DF2": {"outcomes": {"50 to 75 °C": "no growth of Co, with solid Co3O4 favoured", "100 to 650 °C": "self-limited growth"}, "°C": [100, 150, 200, 250, 300, 350, 400], "Co in a cycle": [4.2, 6.0, 6.2, 5.8, 6.7, 11, 11], "Co from the precursor alone, with no sink for its carbon": [0, 0, 0, 0, 0, 0, 0], "Co from the precursor alone, if its residues can form solids, and its carbon graphite, with no barrier": [0.38, 13, 200, 3300, 31000, 150000, 150000], "C left in broken ligands by its first dose": [7.3, 14, 14, 14, 14, 14, 14], "at_75_°C_where_the_cycles_give_no_growth": {"left_on_each_nm2": {"O*": 19, "CoO(CH2CHCH2)*": 2.7, "CHCCHO*": 0.48}, "most_limiting_step": "Co(CH2CHCH2)(CO)3* → Co(CH2CCH2)(CO)3* + H*, in the dose and purge of Co(CH2CHCH2)(CO)3. Its barrier on the bare face is 0.00 eV. Made ten times faster both ways, it raises the growth a few cycles later from 3.5e-08 to 2.8e-07, the most of 40 tried that pile up no residue. Over the last 20 of 200 more cycles the mean growth is 2.4e-07 with that haste, and 3e-08 without."}}, "r²SCAN+rVV10": {"outcomes": {"50 to 75 °C": "no growth of Co, with solid Co3O4 favoured", "100 to 225 °C": "self-limited growth", "250 to 650 °C": "unlimited growth, with solid C favoured; the precursor by itself deposits more if its residues can form Co3C (which is unstable to its elements at 300 °C, and so stands for an impure film)"}, "°C": [100, 150, 200, 250, 300, 350, 400], "Co in a cycle": [3.2, 4.7, 4.5, 7.1, 16, 24, 28], "Co from the precursor alone, with no sink for its carbon": [0, 0.021, 0.24, 2.0, 8.5, 14, 17], "the same if its residues can form solids": [0, 0.022, 0.29, 2.8, 12, 23, 30], "Co from the precursor alone, if its residues can form solids, and its carbon graphite, with no barrier": [0, 0.32, 8.5, 110, 1400, 13000, 80000], "C left in broken ligands by its first dose": [6.7, 10, 9.7, 9.7, 10, 10, 10], "at_75_°C_where_the_cycles_give_no_growth": {"left_on_each_nm2": {"O*": 19, "CHCHO*": 3.8, "CoO(CH2CHCH2)*": 0.94, "CHCCHO*": 0.065}, "most_limiting_step": "CHCHO* → HCO* + CH*, in the dose and purge of O2. Its barrier on the bare face is 1.06 eV. Made ten times faster both ways, it raises the growth a few cycles later from 9e-06 to 2.1e-05, the most of 30 tried that pile up no residue. Over the last 20 of 200 more cycles the mean growth is 1.6e-05 with that haste, and 9e-06 without."}}, "optB88-vdW": {"outcomes": {"50 to 75 °C": "no growth of Co, with solid Co3O4 favoured", "100 °C": "self-limited growth, with solid Co3O4 favoured", "125 to 650 °C": "self-limited growth"}, "°C": [100, 150, 200, 250, 300, 350, 400], "Co in a cycle": [4.0, 5.8, 6.9, 6.0, 6.0, 6.5, 7.0], "Co from the precursor alone, with no sink for its carbon": [0, 0, 0, 0, 0, 0, 0], "Co from the precursor alone, if its residues can form solids, and its carbon graphite, with no barrier": [0.075, 11, 78, 1800, 26000, 160000, 150000], "C left in broken ligands by its first dose": [8.7, 15, 14, 14, 14, 14, 14], "at_75_°C_where_the_cycles_give_no_growth": {"left_on_each_nm2": {"O*": 19, "CoO(CH2CHCH2)*": 2.4, "CHCCHO*": 1.0}, "most_limiting_step": "CHCCHO* → HCO* + CHC*, in the dose and purge of NH3. Its barrier on the bare face is 0.79 eV. Made ten times faster both ways, it raises the growth a few cycles later from 1.1e-08 to 1.3e-07, the most of 40 tried that pile up no residue. Over the last 20 of 200 more cycles the mean growth is 3.2e-08 with that haste, and 1e-08 without."}}, "RPBE": {"outcomes": {"50 to 150 °C": "no growth of Co, with solid Co3O4 favoured", "175 to 650 °C": "self-limited growth"}, "°C": [100, 150, 200, 250, 300, 350, 400], "Co in a cycle": [0, 0, 1.4, 1.6, 1.9, 2.0, 2.0], "Co from the precursor alone, with no sink for its carbon": [0.0054, 0.0064, 0.0079, 0.011, 0.014, 0.019, 0.027], "Co from the precursor alone, if its residues can form solids, and its carbon graphite, with no barrier": [0.0078, 0.72, 5.1, 5.6, 4.4, 3.6, 3.1], "still_changing_in_the_last_cycle": "150 °C", "earlier_cycles_that_did_grow_where_the_last_doesn't,_if_ten_or_more": {"50 °C": 17, "75 °C": 18, "100 °C": 17, "125 °C": 18, "150 °C": 18}, "C left in broken ligands by its first dose": [3.1, 3.5, 3.3, 3.3, 3.3, 3.2, 3.1], "at_150_°C_where_the_cycles_give_no_growth": {"left_on_each_nm2": {"O*": 12, "CoO(CH2CHCH2)*": 3.0}, "most_limiting_step": "The face is still slowly filling with C and O, of which the doses remove less than they bring."}}, "rev-vdW-DF2, if every adsorbate crowds every other": {"50 to 450 °C": "no growth of Co, with solid Co3O4 favoured", "475 to 525 °C": "no growth of Co, with solid Co3O4 favoured; the precursor by itself deposits more if its residues can form Co3C (which is unstable to its elements at 300 °C, and so stands for an impure film)", "550 to 650 °C": "self-limited growth"}}, "one_simulated_cycle": {"about": "Cycle 3 of rev-vdW-DF2's simulation at 250 °C, on each nm². Only the largest amounts are given.", "doses": [{"dose": "Co(CH2CHCH2)(CO)3", "gases_given_off_less_taken_up": {"H2(g)": 12, "CO2(g)": 9.5, "CO(g)": 8.1, "Co(CH2CHCH2)(CO)3(g)": -5.8, "CH2CCH2(g)": 1.0, "C2H2(g)": 0.088, "H2O(g)": 0.012}, "left_after_its_purge": {"C*": 14, "O*": 4.8}}, {"dose": "O2", "gases_given_off_less_taken_up": {"O2(g)": -20, "CO2(g)": 14}, "left_after_its_purge": {"O*": 16}}, {"dose": "NH3", "gases_given_off_less_taken_up": {"O2(g)": 0.56}, "left_after_its_purge": {"O*": 14}}]}, "simulated_window_up_to_400_°C": {"rev-vdW-DF2": "100 to 400 °C", "r²SCAN+rVV10": "100 to 225 °C", "optB88-vdW": "125 to 400 °C", "RPBE": "175 to 400 °C", "agreement": "All have one, and share 175 to 225 °C.", "rev-vdW-DF2, if every adsorbate crowds every other": "none", "what the precursor's own deposition leaves of each window if its carbon can also become graphite with no barrier": {"rev-vdW-DF2": "100 °C", "r²SCAN+rVV10": "100 to 150 °C", "optB88-vdW": "none", "RPBE": "none"}, "caveat": "Within rev-vdW-DF2's window, a long dose of the precursor by itself favours solid C. It might go on decomposing on that solid, which the model can't show, so a real window may end far lower.", "solids_within_a_cycle": "At 250 °C rev-vdW-DF2 favours solid C after Co(CH2CHCH2)(CO)3, by 1.08 eV an atom; and Co3O4 after O2, by 0.77 eV an atom; and Co3O4 after NH3, by 0.62 eV an atom. The model keeps such atoms on top, for another dose to remove, so a real film may be less pure, or that solid.", "self-limited growth, without the window's other conditions": {"rev-vdW-DF2": "100 to 400 °C", "r²SCAN+rVV10": "100 to 225 °C", "optB88-vdW": "100 to 400 °C", "RPBE": "175 to 400 °C"}}}